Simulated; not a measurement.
{"formula": "CoPSe", "space_group": "Pbca", "property": "point defect", "of": {"defect": "S on Se's site"}, "method": {"name": "HSE06 supercell at one k-point, with the atoms held where r²SCAN left them after a search in PBEsol, and corrected for its size", "program": "VASP 6.6.1, with our DFT code for the band gap and the permittivities, and pydefect 0.10.1 for the correction"}, "notes": ["Charges from +2 to −2 were calculated, in a supercell of 96 atoms whose images lie 11.3 Å apart. There, at one mean-value k-point, away from Γ, VASP relaxed 15 defect structures with PBEsol, and then, with r²SCAN, the best at each charge that the defect held. A relaxation stops, often at its first step in the second functional, once it is predicted to gain under 4 meV more in the first or 8 meV in the second, and that gain is counted. One that runs out of steps may have up to 50 meV left. The size correction (after Kumagai and Oba) uses a static permittivity of 22 to 23 by axis.", "VASP then ran HSE06 on one of the defect's structures and on the perfect cell, with the atoms held. Those are the states that were stable in r²SCAN or might become so, and the hybrid hasn't tested any other charge. The valence-band top is the perfect cell's highest level, moved by r²SCAN's step from its k-point to the true top, and the gap of 1.5 eV is HSE06's by our DFT code.", "An electron that might trap itself beside it wasn't sought. Only the nearest neighbours are listed, so longer bonds may be left out.", "HSE06 may make the gap of a non-magnetic compound of Co far too wide, as it does pyrite's by over 1 eV, so levels may lie nearer one edge or both than is given."], "values": {"host_band_gap_eV": 1.47, "stable_charges": [0], "transition_levels": []}, "structure": {"cell": {"a": 5.577, "b": 5.659, "c": 11.191}, "sites": [["Co", "8c", 0.0135, 0.1787, 0.1198], ["P", "8c", 0.1264, 0.6807, 0.5648], ["Se", "8c", 0.1184, 0.0703, 0.3237]], "relaxed_in": "r²SCAN", "starting_structure": "a calculated one from the Materials Project"}, "ground_state": {"method": "r²SCAN", "program": "our DFT code", "energy_above_hull_meV_per_atom": 0, "magnetic_order": "none"}, "notes_on_the_results": {"notes": ["The defect is neutral at every Fermi level, with no level found in the gap. No positive state was found to be stable in the gap. No negative state was found to be stable in the gap.", "Counting from the valence-band top, the study from r²SCAN's energies, in the same gap, has no level in the gap.", "At a charge of 0, it has 1 P at 2.22 Å and 3 Co at 2.31 to 2.40 Å, where Se had 1 P at 2.33 Å and 3 Co at 2.37 to 2.43 Å.", "The remaining notes are on the crystal's structure and ground state.", "At its size, the gap in r²SCAN is typically 20 to 40% too narrow, by our tests, and can be under half the real one."], "on_the_method": {"known_error": "This sort of defect wasn't checked systematically, but donors' levels deeper than 0.1 eV were 0.3 eV from measured ones on average, and anion vacancies' 0.5 eV."}}, "run_times": {"this_property": ["Our DFT code, r²SCAN single point (24 atoms, 24 k-points): 16 s on 4 vCPUs (Intel Xeon).", "Our DFT code, HSE06 single point with band energies (24 atoms, 75 k-points, bands at 6 k-points): 9.3 min on 32 vCPUs (Intel Xeon).", "Our DFT code, r²SCAN single point with band energies (24 atoms, 64 k-points, bands at 4 k-points): 47 s on 4 vCPUs (Intel Xeon).", "Our DFT code, r²SCAN DFPT Γ-point phonons, permittivity and Born charges with their ground state (24 atoms, 64 k-points, further k-points of its own for the field's response): 4.0 min on 16 vCPUs (Intel Xeon).", "pydefect, finite-size charge corrections, 12 runs: 2 s each on 4 vCPUs (AMD EPYC), summing to 24 s.", "Its runs, timed or not, include those on the perfect crystal, and the semilocal search for the defect's structures."]}}